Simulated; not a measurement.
{"formula": "ScZr2Fe9", "space_group": "R-3m", "property": "relaxed structure and formation energy", "method": {"name": "r²SCAN", "program": "dft", "known_error": "On magnetic metals in our tests, it missed measured formation enthalpies by 0.08 eV per atom and volumes by 2% on average. Its competing phases and elements may have used any of our builds. Put on one zero, their energies agreed within 0.13 meV per atom in nine of ten, but about one magnetic run in fifty ended in another state."}, "notes": ["A learned potential took the relaxation's first steps, and DFT finished it. No distortion of lower symmetry was looked for, except any that an order of spins or orbitals brings, so the crystal may be unstable against one.", "The hull is built from a list of measured and predicted phases of these elements, in the same method. Most of those were relaxed by a learned potential and then loosely by DFT, which in a few left the potential's cell as it was.", "In our tests the cohesive energies of 22 transition metals missed by 0.4 eV per atom on average, and a compound carries its elements' errors in proportion.", "The states at the Fermi level are averaged over about 0.1 eV.", "A label such as Fe1 counts that element's sites, in the structure's order.", "The formation energy is relative to hcp Sc (ferromagnetic in r²SCAN, unlike the real metal; the moments lower that metal by about 40 meV per Sc atom), ω-Zr (lower in r²SCAN than its usual form) and ferromagnetic bcc Fe.", "Our list of phases has no other structure of this formula, so none was compared.", "r²SCAN puts the magnetic metals Cr, Fe and Co too low in energy beside many of their compounds, so one that has been made can seem unstable, most of all where that element is among its competing phases. In our tests, the formation energies of CoSb, Co₂P, Zr₂Co, HfCo₂, FeGe, FeSi and Cr₃Si lay about 0.1 to 0.2 eV per atom above measured ones, but those of Pt's alloys with Cr or Fe (CrPt₃, FePt, FePt₃ and Fe₃Pt) lay about as far below.", "r²SCAN can give a metal moments that are too large, or that the real one lacks, and can choose the wrong order."], "structure": {"cell": {"a": 4.98, "c": 23.971}, "sites": [["Sc", "3a", 0, 0, 0], ["Zr", "6c", 0, 0, 0.1418], ["Fe", "3b", 0, 0, 0.5], ["Fe", "6c", 0, 0, 0.3329], ["Fe", "18h", 0.166, 0.834, 0.2503]], "relaxed_in": "r²SCAN", "before_relaxation": {"source": "a calculated one from the Alexandria database", "space_group": "R-3m", "cell": {"a": 4.933, "c": 23.838}, "sites": [["Sc", "3a", 0, 0, 0], ["Zr", "6c", 0, 0, 0.1415], ["Fe", "3b", 0, 0, 0.5], ["Fe", "6c", 0, 0, 0.3329], ["Fe", "18h", 0.1657, 0.8343, 0.2499]]}}, "values": {"formation_energy_eV_per_atom": -0.122, "energy_above_hull_meV_per_atom": 40, "cohesive_energy_eV_per_atom": 4.9, "band_gap_eV": 0.0, "states_at_fermi_level_per_eV_per_atom": 0.5, "unenhanced_sommerfeld_coefficient_mJ_per_K2_per_mol_of_atoms": 1.19, "density_g_per_cm3": 7.06, "volume_Å3_per_atom": 14.3, "magnetic_order": "ferrimagnetic", "kind_of_order_is_decided_in_this_method": true, "net_moment_μB_per_formula_unit": 18.17, "dimensions_of_bonding": 3, "is_polar": false, "nearest_neighbours_Å": {"Fe–Fe": 2.44, "Zr–Fe": 2.86, "Sc–Fe": 2.88}, "neighbours": {"Sc": "18 Fe (6 at 2.88 and 12 at 3.19 Å) and 2 Zr at 3.40 Å", "Zr": "12 Fe (6 at 2.86, 3 at 2.94 and 3 at 2.97 Å), 3 Zr at 3.11 Å and 1 Sc at 3.40 Å", "Fe1": "6 Fe at 2.47 Å and 6 Zr at 2.94 Å [icosahedron]", "Fe2": "9 Fe (3 at 2.44, 3 at 2.47 and 3 at 2.88 Å) and 3 Sc at 2.88 Å", "Fe3": "7 Fe at 2.44 to 2.50 Å, 3 Zr (2 at 2.86 and 1 at 2.97 Å) and 2 Sc at 3.19 Å [icosahedron]"}, "lowest_mixture_of_other_formulas": [{"formula": "ZrFe5", "space_group": "F-43m", "share_of_atoms": 0.5, "formation_energy_eV_per_atom": -0.113, "structure_is_by_analogy": true}, {"formula": "ScZrFe4", "space_group": "F-43m", "share_of_atoms": 0.5, "formation_energy_eV_per_atom": -0.211, "structure_is_from": "the Materials Project"}], "energy_above_that_mixture_meV_per_atom": 40}, "run_times": {"relaxation_and_ground_state": ["The learned potential PET-OMat, first guess at the structure, which DFT may not use (12 atoms): 11 s on 4 vCPUs (AMD EPYC).", "r²SCAN single point, 2 runs (12 atoms, spin-polarised): 23 s (64 k-points) and 47 s (256 k-points, light settings) on 4 vCPUs (AMD EPYC).", "r²SCAN relaxation, 5 runs (spin-polarised): from 17 s (12 atoms, 256 k-points, 6 steps) to 45 s (24 atoms, 128 k-points, 6 steps) on 16 vCPUs (AMD EPYC), summing to 2.5 min.", "r²SCAN single point, 7 runs (12 atoms, 256 k-points, light settings): from 14 s to 33 s (spin-polarised) on 4 vCPUs (AMD EPYC), summing to 2.8 min.", "r²SCAN single point, 11 runs (spin-polarised): from 15 s (24 atoms, 128 k-points, light settings) to 52 s (24 atoms, 256 k-points) on 16 vCPUs (AMD EPYC), summing to 5.1 min.", "r²SCAN single point with band energies (12 atoms, 500 k-points, bands at 150 k-points, spin-polarised): 28 s on 16 vCPUs (AMD EPYC).", "Together these used 2.4 vCPU-hours."]}}